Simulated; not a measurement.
{"formula": "K3Nb8O21", "space_group": "P6_3/mcm", "property": "orbital make-up of the electronic states", "method": {"name": "r²SCAN, with Löwdin's projections of the states", "program": "our DFT code", "known_error": "In our tests on 61 crystals, our DFT code and VASP agreed within 0.05 eV on a centre and 1 point on a share nine times in ten, but another choice of orbitals often changes a share by 10 to 60% of itself, and typically moves a centre by 0.1 eV, or by 0.3 for an early metal's d and 0.7 for a metal's p."}, "notes": ["Our DFT code projects the states on free atoms' orbitals, made orthogonal by Löwdin's method, and our own script averages over energy, so counts and shares are approximate.", "A shell's centre is the mean energy of the middle 80% of its filled states, over all its element's atoms, and its marks are the means around their 10% and 90% points. Its count includes its share of the bonds, so a formally empty shell has one too.", "What a shell has below the lowest energy that is counted, as in the 2s bands of N, O and F, is left out, so its count can be short.", "Energies are from the Fermi level, and states are counted down to −12 eV, or −17 for K 3p. A shell may have gaps between its marks, so its centre is a mean and needn't be a level. Weight in a distant band can pull a mark far out, and the centre too.", "Densities of states are of both spins, and are converged to about 5%, except beside narrow peaks and in dips. Those at the Fermi level are averaged over about 0.1 eV, so beside a steep edge they take in its tail.", "The empty d shell of K isn't projected on, though those of Ca, Sr and Ba are. So the other atoms' figures take in part of that weight, and can read up to about a fifth higher than they would beside one of those three.", "The rest of the states lies in shells that aren't named, such as most elements' outer s, or in no orbital, as between the atoms. Most metals' empty p shells aren't projected on, so their neighbours' counts and shares take in part of that weight."], "values": {"filled_shells": {"K 3p": {"electrons_per_atom": 6.0, "centre_eV": -14.3, "lower_mark_eV": -14.3, "upper_mark_eV": -14.3}, "Nb 4d": {"electrons_per_atom": 2.5, "centre_eV": -6.62, "lower_mark_eV": -8.0, "upper_mark_eV": -3.9}, "O 2p": {"electrons_per_atom": 4.9, "centre_eV": -5.35, "lower_mark_eV": -7.6, "upper_mark_eV": -3.6}}, "states_at_the_fermi_level_per_eV_per_atom": 0.18, "mean_states_per_eV_per_atom_in_ranges_from_the_fermi_level": {"−1.5 to 0 eV": 0.021, "−0.3 to 0 eV": 0.077, "0 to 0.3 eV": 0.4, "0 to 1.5 eV": 0.48}, "shares_at_the_fermi_level_percent": {"Nb 4d": 88, "O 2p": 10, "the rest": 2}, "states_at_the_fermi_level_per_eV_per_atom_of_its_element": {"Nb 4d": 0.62, "O 2p": 0.026}}, "structure": {"cell": {"a": 9.182, "c": 12.028}, "sites": [["K", "6g", 0.405, 0, 0.25], ["Nb", "4d", "1/3", "2/3", 0], ["Nb", "12k", 0.249, 0, 0.5946], ["O", "6g", 0.7964, 0, 0.25], ["O", "12k", 0.201, 0, 0.0731], ["O", "24l", 0.1676, 0.4811, 0.5955]], "relaxed_in": "r²SCAN", "starting_structure": "a measured one from the Crystallography Open Database"}, "ground_state": {"method": "r²SCAN", "program": "our DFT code", "energy_above_hull_meV_per_atom": 0, "magnetic_order": "none"}, "notes_on_the_results": {"notes": ["Within 1.5 eV of the Fermi level the density of states, per eV and atom and averaged over about 0.1 eV, is highest (0.69) at +0.95 eV. Unaveraged, it is under 0.002, as in a gap or a very light band, from about −3.04 to −0.69 eV.", "The remaining notes are on the crystal's structure and ground state.", "The ground state's Fermi level lies about 0.7 eV above a gap of about 2.4 eV, with 2 electrons between them for every 64 atoms."]}, "run_times": {"this_property": ["Our DFT code, r²SCAN single point with density of states (64 atoms, 75 k-points, 486-point k-mesh for the density of states): 2.6 min on 16 vCPUs (Intel Xeon)."]}}